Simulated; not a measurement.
{"formula": "Hg2AsCl", "space_group": "Pmma", "property": "effective masses", "method": {"name": "r²SCAN+rVV10 without spin–orbit coupling or phonons, as the bare bands' conductivity masses, averaged over each edge's carriers at 300 K", "program": "The DFT code and BoltzTraP2 26.3.1"}, "notes": ["The layers lie in the ab plane.", "By the lengths of its bonds it only just counts as layered, so the mass within its layers needn't be that of separate sheets.", "A carrier's mass is the harmonic mean over directions.", "The distance to the next band is the least at one k-point, among the states within 0.1 eV of the edge.", "Spin–orbit coupling on its heavy atoms can change the masses markedly.", "The remaining notes are on the crystal's structure and ground state.", "Without spin–orbit coupling, a narrow gap in r²SCAN+rVV10 of a compound of Sb, Te, Hg or Tl can be too wide as well as too narrow."], "caution": "Some of these results are doubtful; see the notes after them.", "values": {"electron_mass_mₑ": 0.11, "electron_masses_by_direction_mₑ": {"along b": 0.05, "along c": 0.23, "along a": 0.28}, "electron_mass_within_layers_mₑ": 0.085, "electron_density_of_states_mass_mₑ": 0.14, "effective_density_of_conduction_states_at_300_K_per_cm3": 1.3e+18, "conduction_bottom_at": "Γ", "distance_to_the_next_conduction_band_eV": 1.1, "hole_mass_mₑ": 0.34, "hole_masses_by_direction_mₑ": {"along b": 0.13, "along c": 0.96, "along a": 2.5}, "hole_mass_within_layers_mₑ": 0.25, "hole_density_of_states_mass_mₑ": 0.63, "effective_density_of_valence_states_at_300_K_per_cm3": 1.3e+19, "valence_top_at": "Γ", "distance_to_the_next_valence_band_eV": 0.22}, "structure": {"cell": {"a": 7.08, "b": 4.727, "c": 6.628}, "sites": [["Hg", "2a", 0, 0, 0], ["Hg", "2f", 0.25, 0.5, 0.4056], ["As", "2e", 0.25, 0, 0.268], ["Cl", "2f", 0.25, 0.5, 0.8026]], "relaxed_in": "r²SCAN+rVV10", "starting_structure": "a calculated one from the Alexandria database"}, "ground_state": {"method": "r²SCAN+rVV10", "program": "dft", "energy_above_hull_meV_per_atom": 30, "magnetic_order": "none"}, "notes_on_the_results": {"notes": ["The gap of these bands, 0.54 eV, is well under HSE06's with spin–orbit coupling, 1.09, so a light band's mass is probably too light.", "The remaining notes are on the crystal's structure and ground state.", "The crystal's relaxation began in space group P2_1/m with 8 atoms in the primitive cell, and ended within 0.03 Å of the higher symmetry of space group Pmma."], "on_the_method": {"known_error": "These bands' gap is far from HSE06's, which our tests don't cover, and a light band's mass can then be off by a factor of two or more."}}, "run_times": {"this_property": ["r²SCAN+rVV10 single point with band energies, 6 runs (8 atoms, 112 k-points): from 5 s (bands at 78 k-points) to 21 s (bands at 161 k-points) on 16 vCPUs, summing to 89 s.", "BoltzTraP2, band interpolation and Boltzmann transport (8 atoms, 3 bands, 622 irreducible k-points): 25 s on 4 vCPUs (AMD EPYC).", "Together these used 25 vCPU-minutes."]}}